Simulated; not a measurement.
{"formula": "ScVO2(SeO3)2", "space_group": "P2_1/c", "property": "infrared spectrum", "method": {"name": "r²SCAN, from the harmonic vibrations at Γ and the Born charges", "program": "dft", "known_error": "In our tests of r²SCAN on 200 measured infrared and Raman lines of 41 crystals, half of the frequencies were within 1.6% and nine in ten within 7%, soft ones worst, but no intensity was compared with a measurement."}, "notes": ["By symmetry, the optical modes are 36Ag + 36Bg, seen in Raman spectra alone; and 35Au + 34Bu, seen in infrared spectra alone.", "Only a few kinds of bond are examined in naming a mode's motion, so it may also stretch others.", "The lines are at their harmonic, transverse frequencies. Stability away from Γ wasn't calculated. Intensities are areas, averaged over directions and for a mole of the formula as it's written. A relative one has the largest as 100, and is null where symmetry forbids the line. Brackets give the direction of the field that is absorbed. Only the main shares of the kinetic energy are given.", "The remaining notes are on the crystal's structure and ground state.", "In our tests on thirteen oxides of pentavalent V, the gap in r²SCAN was from 13% narrower than the measured one to 30% wider, and more often wider."], "caution": "Some of these results are doubtful; see the notes after them.", "values": {"infrared_active_lines": 69, "strongest_line_cm-1": 613, "its_intensity_km_per_mol": 1581, "total_intensity_km_per_mol": 11361, "highest_polar_longitudinal_frequency_cm-1": 990, "lines": [{"frequency_cm-1": 42, "symmetry": "Au (∥ b)", "relative_intensity": 0, "raman_active": false, "kinetic_energy": "Se 43%, O 37%"}, {"frequency_cm-1": 56, "symmetry": "Bu (⊥ b)", "relative_intensity": 0, "raman_active": false, "kinetic_energy": "O 36%, Se 33%, V 16%"}, {"frequency_cm-1": 70, "symmetry": "Ag", "relative_intensity": null, "raman_active": true, "kinetic_energy": "Se 46%, O 42%"}, {"frequency_cm-1": 75, "symmetry": "Bg", "relative_intensity": null, "raman_active": true, "kinetic_energy": "O 46%, Se 39%"}, {"frequency_cm-1": 76, "symmetry": "Au (∥ b)", "relative_intensity": 0, "raman_active": false, "kinetic_energy": "O 49%, Se 35%"}, {"frequency_cm-1": 79, "symmetry": "Bg", "relative_intensity": null, "raman_active": true, "kinetic_energy": "Se 59%, O 31%"}, {"frequency_cm-1": 81, "symmetry": "Ag", "relative_intensity": null, "raman_active": true, "kinetic_energy": "O 52%, Se 34%"}, {"frequency_cm-1": 83, "symmetry": "Bu (⊥ b)", "relative_intensity": 1, "raman_active": false, "kinetic_energy": "O 61%, Se 32%"}, {"frequency_cm-1": 84, "symmetry": "Ag", "relative_intensity": null, "raman_active": true, "kinetic_energy": "Se 56%, O 30%"}, {"frequency_cm-1": 95, "symmetry": "Bg", "relative_intensity": null, "raman_active": true, "kinetic_energy": "Se 45%, O 44%"}, {"frequency_cm-1": 95, "symmetry": "Au (∥ b)", "relative_intensity": 0, "raman_active": false, "kinetic_energy": "O 41%, Se 35%, V 17%"}, {"frequency_cm-1": 95, "symmetry": "Bu (⊥ b)", "relative_intensity": 0, "raman_active": false, "kinetic_energy": "Se 61%, O 34%"}, {"frequency_cm-1": 105, "symmetry": "Bg", "relative_intensity": null, "raman_active": true, "kinetic_energy": "Se 51%, O 25%, Sc 19%"}, {"frequency_cm-1": 109, "symmetry": "Au (∥ b)", "relative_intensity": 0, "raman_active": false, "kinetic_energy": "Se 57%, O 35%"}, {"frequency_cm-1": 111, "symmetry": "Ag", "relative_intensity": null, "raman_active": true, "kinetic_energy": "O 46%, Se 43%"}, {"frequency_cm-1": 113, "symmetry": "Au (∥ b)", "relative_intensity": 0, "raman_active": false, "kinetic_energy": "O 60%, Se 20%, V 19%"}, {"frequency_cm-1": 114, "symmetry": "Bu (⊥ b)", "relative_intensity": 7, "raman_active": false, "kinetic_energy": "O 65%, Se 20%"}, {"frequency_cm-1": 120, "symmetry": "Bg", "relative_intensity": null, "raman_active": true, "kinetic_energy": "O 44%, Se 35%"}, {"frequency_cm-1": 121, "symmetry": "Ag", "relative_intensity": null, "raman_active": true, "kinetic_energy": "Se 57%, O 30%"}, {"frequency_cm-1": 121, "symmetry": "Au (∥ b)", "relative_intensity": 2, "raman_active": false, "kinetic_energy": "O 62%, Sc 19%, Se 16%"}, {"frequency_cm-1": 126, "symmetry": "Bu (⊥ b)", "relative_intensity": 7, "raman_active": false, "kinetic_energy": "O 77%"}, {"frequency_cm-1": 144, "symmetry": "Bg", "relative_intensity": null, "raman_active": true, "kinetic_energy": "O 56%, Se 28%"}, {"frequency_cm-1": 149, "symmetry": "Au (∥ b)", "relative_intensity": 0, "raman_active": false, "kinetic_energy": "O 50%, Se 43%"}, {"frequency_cm-1": 152, "symmetry": "Ag", "relative_intensity": null, "raman_active": true, "kinetic_energy": "O 45%, Se 31%, Sc 17%"}, {"frequency_cm-1": 156, "symmetry": "Ag", "relative_intensity": null, "raman_active": true, "kinetic_energy": "O 74%, Se 21%"}, {"frequency_cm-1": 157, "symmetry": "Bg", "relative_intensity": null, "raman_active": true, "kinetic_energy": "O 44%, Se 35%"}, {"frequency_cm-1": 157, "symmetry": "Bu (⊥ b)", "relative_intensity": 2, "raman_active": false, "kinetic_energy": "Se 48%, O 45%"}, {"frequency_cm-1": 162, "symmetry": "Au (∥ b)", "relative_intensity": 1, "raman_active": false, "kinetic_energy": "O 63%, Se 25%"}, {"frequency_cm-1": 163, "symmetry": "Bg", "relative_intensity": null, "raman_active": true, "kinetic_energy": "O 49%, Se 33%, Sc 18%"}, {"frequency_cm-1": 166, "symmetry": "Ag", "relative_intensity": null, "raman_active": true, "kinetic_energy": "O 64%, Sc 27%"}, {"frequency_cm-1": 170, "symmetry": "Ag", "relative_intensity": null, "raman_active": true, "kinetic_energy": "Se 42%, O 39%"}, {"frequency_cm-1": 170, "symmetry": "Bu (⊥ b)", "relative_intensity": 1, "raman_active": false, "kinetic_energy": "O 53%, V 20%"}, {"frequency_cm-1": 173, "symmetry": "Bg", "relative_intensity": null, "raman_active": true, "kinetic_energy": "O 78%"}, {"frequency_cm-1": 184, "symmetry": "Au (∥ b)", "relative_intensity": 0, "raman_active": false, "kinetic_energy": "O 82%"}, {"frequency_cm-1": 185, "symmetry": "Bu (⊥ b)", "relative_intensity": 4, "raman_active": false, "kinetic_energy": "O 82%"}, {"frequency_cm-1": 196, "symmetry": "Bu (⊥ b)", "relative_intensity": 2, "raman_active": false, "kinetic_energy": "O 48%, Se 43%"}, {"frequency_cm-1": 206, "symmetry": "Bg", "relative_intensity": null, "raman_active": true, "kinetic_energy": "O 67%"}, {"frequency_cm-1": 207, "symmetry": "Au (∥ b)", "relative_intensity": 2, "raman_active": false, "kinetic_energy": "O 59%, Sc 22%, Se 16%"}, {"frequency_cm-1": 211, "symmetry": "Ag", "relative_intensity": null, "raman_active": true, "kinetic_energy": "Se 44%, O 42%"}, {"frequency_cm-1": 213, "symmetry": "Bu (⊥ b)", "relative_intensity": 13, "raman_active": false, "kinetic_energy": "O 67%, Sc 23%"}, {"frequency_cm-1": 214, "symmetry": "Bg", "relative_intensity": null, "raman_active": true, "kinetic_energy": "O 66%, Se 16%, V 16%"}, {"frequency_cm-1": 216, "symmetry": "Au (∥ b)", "relative_intensity": 1, "raman_active": false, "kinetic_energy": "O 47%, Se 22%, V 18%"}, {"frequency_cm-1": 217, "symmetry": "Ag", "relative_intensity": null, "raman_active": true, "kinetic_energy": "O 62%, V 17%"}, {"frequency_cm-1": 219, "symmetry": "Ag", "relative_intensity": null, "raman_active": true, "kinetic_energy": "O 63%, V 25%"}, {"frequency_cm-1": 234, "symmetry": "Au (∥ b)", "relative_intensity": 0, "raman_active": false, "kinetic_energy": "O 61%, Se 18%"}, {"frequency_cm-1": 237, "symmetry": "Bu (⊥ b)", "relative_intensity": 13, "raman_active": false, "kinetic_energy": "O 43%, Sc 24%, V 18%"}, {"frequency_cm-1": 240, "symmetry": "Bg", "relative_intensity": null, "raman_active": true, "kinetic_energy": "O 55%, Se 24%"}, {"frequency_cm-1": 245, "symmetry": "Bu (⊥ b)", "relative_intensity": 5, "raman_active": false, "kinetic_energy": "O 74%"}, {"frequency_cm-1": 247, "symmetry": "Ag", "relative_intensity": null, "raman_active": true, "kinetic_energy": "O 82%"}, {"frequency_cm-1": 248, "symmetry": "Au (∥ b)", "relative_intensity": 2, "raman_active": false, "kinetic_energy": "O 63%, Se 15%"}, {"frequency_cm-1": 251, "symmetry": "Ag", "relative_intensity": null, "raman_active": true, "kinetic_energy": "O 59%, V 25%"}, {"frequency_cm-1": 252, "symmetry": "Bg", "relative_intensity": null, "raman_active": true, "kinetic_energy": "O 58%, V 20%, Se 15%"}, {"frequency_cm-1": 257, "symmetry": "Bg", "relative_intensity": null, "raman_active": true, "kinetic_energy": "O 48%, V 33%, Se 18%"}, {"frequency_cm-1": 257, "symmetry": "Au (∥ b)", "relative_intensity": 0, "raman_active": false, "kinetic_energy": "O 82%"}, {"frequency_cm-1": 262, "symmetry": "Bu (⊥ b)", "relative_intensity": 1, "raman_active": false, "kinetic_energy": "O 58%, Se 29%"}, {"frequency_cm-1": 264, "symmetry": "Ag", "relative_intensity": null, "raman_active": true, "kinetic_energy": "O 49%, V 26%, Se 18%"}, {"frequency_cm-1": 268, "symmetry": "Bg", "relative_intensity": null, "raman_active": true, "kinetic_energy": "O 86%"}, {"frequency_cm-1": 270, "symmetry": "Bu (⊥ b)", "relative_intensity": 3, "raman_active": false, "kinetic_energy": "O 82%"}, {"frequency_cm-1": 275, "symmetry": "Au (∥ b)", "relative_intensity": 0, "raman_active": false, "kinetic_energy": "O 60%, Se 23%"}, {"frequency_cm-1": 280, "symmetry": "Au (∥ b)", "relative_intensity": 11, "raman_active": false, "kinetic_energy": "O 51%, Sc 38%"}, {"frequency_cm-1": 292, "symmetry": "Ag", "relative_intensity": null, "raman_active": true, "kinetic_energy": "O 63%, Sc 23%"}, {"frequency_cm-1": 292, "symmetry": "Bg", "relative_intensity": null, "raman_active": true, "kinetic_energy": "O 51%, Sc 33%"}, {"frequency_cm-1": 295, "symmetry": "Bu (⊥ b)", "relative_intensity": 13, "raman_active": false, "kinetic_energy": "O 48%, Sc 38%"}, {"frequency_cm-1": 311, "symmetry": "Ag", "relative_intensity": null, "raman_active": true, "kinetic_energy": "O 47%, Sc 30%, V 20%"}, {"frequency_cm-1": 312, "symmetry": "Bg", "relative_intensity": null, "raman_active": true, "kinetic_energy": "O 50%, Sc 35%"}, {"frequency_cm-1": 316, "symmetry": "Bg", "relative_intensity": null, "raman_active": true, "kinetic_energy": "O 52%, V 23%, Sc 19%"}, {"frequency_cm-1": 317, "symmetry": "Au (∥ b)", "relative_intensity": 18, "raman_active": false, "kinetic_energy": "O 48%, Sc 31%"}, {"frequency_cm-1": 319, "symmetry": "Bu (⊥ b)", "relative_intensity": 5, "raman_active": false, "kinetic_energy": "O 52%, Sc 27%, V 15%"}, {"frequency_cm-1": 323, "symmetry": "Ag", "relative_intensity": null, "raman_active": true, "kinetic_energy": "O 45%, Sc 27%, V 16%"}, {"frequency_cm-1": 341, "symmetry": "Ag", "relative_intensity": null, "raman_active": true, "kinetic_energy": "O 85%"}, {"frequency_cm-1": 341, "symmetry": "Bg", "relative_intensity": null, "raman_active": true, "kinetic_energy": "O 77%"}, {"frequency_cm-1": 342, "symmetry": "Bu (⊥ b)", "relative_intensity": 47, "raman_active": false, "kinetic_energy": "O 60%"}, {"frequency_cm-1": 355, "symmetry": "Au (∥ b)", "relative_intensity": 3, "raman_active": false, "kinetic_energy": "O 56%, Sc 27%"}, {"frequency_cm-1": 357, "symmetry": "Bg", "relative_intensity": null, "raman_active": true, "kinetic_energy": "O 64%, Sc 23%"}, {"frequency_cm-1": 359, "symmetry": "Ag", "relative_intensity": null, "raman_active": true, "kinetic_energy": "O 80%"}, {"frequency_cm-1": 362, "symmetry": "Ag", "relative_intensity": null, "raman_active": true, "kinetic_energy": "O 65%, Sc 23%"}, {"frequency_cm-1": 366, "symmetry": "Bu (⊥ b)", "relative_intensity": 4, "raman_active": false, "kinetic_energy": "O 68%, Sc 20%"}, {"frequency_cm-1": 371, "symmetry": "Bg", "relative_intensity": null, "raman_active": true, "kinetic_energy": "O 76%"}, {"frequency_cm-1": 372, "symmetry": "Au (∥ b)", "relative_intensity": 5, "raman_active": false, "kinetic_energy": "O 88%"}, {"frequency_cm-1": 384, "symmetry": "Au (∥ b)", "relative_intensity": 2, "raman_active": false, "kinetic_energy": "O 63%"}, {"frequency_cm-1": 385, "symmetry": "Bu (⊥ b)", "relative_intensity": 7, "raman_active": false, "kinetic_energy": "O 76%, Se 17%"}, {"frequency_cm-1": 386, "symmetry": "Bu (⊥ b)", "relative_intensity": 15, "raman_active": false, "kinetic_energy": "O 78%"}, {"frequency_cm-1": 390, "symmetry": "Au (∥ b)", "relative_intensity": 5, "raman_active": false, "kinetic_energy": "O 80%"}, {"frequency_cm-1": 393, "symmetry": "Bu (⊥ b)", "relative_intensity": 7, "raman_active": false, "kinetic_energy": "O 54%, V 23%, Sc 18%"}, {"frequency_cm-1": 394, "symmetry": "Ag", "relative_intensity": null, "raman_active": true, "kinetic_energy": "O 81%"}, {"frequency_cm-1": 396, "symmetry": "Bg", "relative_intensity": null, "raman_active": true, "kinetic_energy": "O 84%"}, {"frequency_cm-1": 400, "symmetry": "Au (∥ b)", "relative_intensity": 9, "raman_active": false, "kinetic_energy": "O 74%, V 16%"}, {"frequency_cm-1": 403, "symmetry": "Bu (⊥ b)", "relative_intensity": 9, "raman_active": false, "kinetic_energy": "O 81%"}, {"frequency_cm-1": 407, "symmetry": "Au (∥ b)", "relative_intensity": 2, "raman_active": false, "kinetic_energy": "O 68%, Sc 17%"}, {"frequency_cm-1": 408, "symmetry": "Bg", "relative_intensity": null, "raman_active": true, "kinetic_energy": "O 77%, Sc 16%"}, {"frequency_cm-1": 409, "symmetry": "Ag", "relative_intensity": null, "raman_active": true, "kinetic_energy": "O 76%"}, {"frequency_cm-1": 416, "symmetry": "Ag", "relative_intensity": null, "raman_active": true, "kinetic_energy": "O 76%"}, {"frequency_cm-1": 432, "symmetry": "Bg", "relative_intensity": null, "raman_active": true, "kinetic_energy": "O 72%"}, {"frequency_cm-1": 432, "symmetry": "Au (∥ b)", "relative_intensity": 1, "raman_active": false, "kinetic_energy": "O 75%"}, {"frequency_cm-1": 435, "symmetry": "Bu (⊥ b)", "relative_intensity": 5, "raman_active": false, "kinetic_energy": "O 74%"}, {"frequency_cm-1": 458, "symmetry": "Bg", "relative_intensity": null, "raman_active": true, "kinetic_energy": "O 89%"}, {"frequency_cm-1": 459, "symmetry": "Ag", "relative_intensity": null, "raman_active": true, "kinetic_energy": "O 89%"}, {"frequency_cm-1": 471, "symmetry": "Ag", "relative_intensity": null, "raman_active": true, "kinetic_energy": "O 78%"}, {"frequency_cm-1": 473, "symmetry": "Bg", "relative_intensity": null, "raman_active": true, "kinetic_energy": "O 76%"}, {"frequency_cm-1": 476, "symmetry": "Bu (⊥ b)", "relative_intensity": 12, "raman_active": false, "kinetic_energy": "O 78%"}, {"frequency_cm-1": 482, "symmetry": "Au (∥ b)", "relative_intensity": 4, "raman_active": false, "kinetic_energy": "O 80%"}, {"frequency_cm-1": 498, "symmetry": "Bu (⊥ b)", "relative_intensity": 10, "raman_active": false, "kinetic_energy": "O 75%, V 18%"}, {"frequency_cm-1": 500, "symmetry": "Ag", "relative_intensity": null, "raman_active": true, "kinetic_energy": "O 82%"}, {"frequency_cm-1": 502, "symmetry": "Bg", "relative_intensity": null, "raman_active": true, "kinetic_energy": "O 78%"}, {"frequency_cm-1": 504, "symmetry": "Au (∥ b)", "relative_intensity": 0, "raman_active": false, "kinetic_energy": "O 68%, V 22%"}, {"frequency_cm-1": 530, "symmetry": "Bu (⊥ b)", "relative_intensity": 17, "raman_active": false, "kinetic_energy": "O 88%"}, {"frequency_cm-1": 532, "symmetry": "Au (∥ b)", "relative_intensity": 13, "raman_active": false, "kinetic_energy": "O 91%"}, {"frequency_cm-1": 534, "symmetry": "Ag", "relative_intensity": null, "raman_active": true, "kinetic_energy": "O 85%"}, {"frequency_cm-1": 539, "symmetry": "Bg", "relative_intensity": null, "raman_active": true, "kinetic_energy": "O 88%"}, {"frequency_cm-1": 600, "symmetry": "Ag", "relative_intensity": null, "raman_active": true, "kinetic_energy": "O 83%, Se 15%", "motion": "stretches Se–O"}, {"frequency_cm-1": 611, "symmetry": "Bg", "relative_intensity": null, "raman_active": true, "kinetic_energy": "O 81%, Se 15%", "motion": "stretches Se–O"}, {"frequency_cm-1": 613, "symmetry": "Bu (⊥ b)", "relative_intensity": 100, "raman_active": false, "kinetic_energy": "O 82%, Se 16%", "motion": "stretches Se–O"}, {"frequency_cm-1": 643, "symmetry": "Au (∥ b)", "relative_intensity": 2, "raman_active": false, "kinetic_energy": "O 81%", "motion": "stretches Se–O"}, {"frequency_cm-1": 668, "symmetry": "Bg", "relative_intensity": null, "raman_active": true, "kinetic_energy": "O 85%", "motion": "stretches Se–O"}, {"frequency_cm-1": 671, "symmetry": "Ag", "relative_intensity": null, "raman_active": true, "kinetic_energy": "O 84%, Se 15%", "motion": "stretches Se–O"}, {"frequency_cm-1": 693, "symmetry": "Bu (⊥ b)", "relative_intensity": 65, "raman_active": false, "kinetic_energy": "O 84%", "motion": "stretches Se–O"}, {"frequency_cm-1": 693, "symmetry": "Au (∥ b)", "relative_intensity": 7, "raman_active": false, "kinetic_energy": "O 86%", "motion": "stretches Se–O"}, {"frequency_cm-1": 715, "symmetry": "Au (∥ b)", "relative_intensity": 67, "raman_active": false, "kinetic_energy": "O 84%, Se 16%", "motion": "stretches Se–O"}, {"frequency_cm-1": 718, "symmetry": "Bu (⊥ b)", "relative_intensity": 3, "raman_active": false, "kinetic_energy": "O 84%, Se 16%", "motion": "stretches Se–O"}, {"frequency_cm-1": 722, "symmetry": "Ag", "relative_intensity": null, "raman_active": true, "kinetic_energy": "O 84%, Se 16%", "motion": "stretches Se–O"}, {"frequency_cm-1": 730, "symmetry": "Bg", "relative_intensity": null, "raman_active": true, "kinetic_energy": "O 83%, Se 17%", "motion": "stretches Se–O"}, {"frequency_cm-1": 732, "symmetry": "Bu (⊥ b)", "relative_intensity": 27, "raman_active": false, "kinetic_energy": "O 87%", "motion": "stretches Se–O"}, {"frequency_cm-1": 739, "symmetry": "Ag", "relative_intensity": null, "raman_active": true, "kinetic_energy": "O 82%", "motion": "stretches Se–O"}, {"frequency_cm-1": 761, "symmetry": "Au (∥ b)", "relative_intensity": 2, "raman_active": false, "kinetic_energy": "O 82%", "motion": "stretches Se–O"}, {"frequency_cm-1": 784, "symmetry": "Bg", "relative_intensity": null, "raman_active": true, "kinetic_energy": "O 86%", "motion": "stretches Se–O"}, {"frequency_cm-1": 846, "symmetry": "Bu (⊥ b)", "relative_intensity": 84, "raman_active": false, "kinetic_energy": "O 84%", "motion": "stretches Se–O and V–O"}, {"frequency_cm-1": 853, "symmetry": "Ag", "relative_intensity": null, "raman_active": true, "kinetic_energy": "O 90%", "motion": "stretches Se–O"}, {"frequency_cm-1": 853, "symmetry": "Au (∥ b)", "relative_intensity": 8, "raman_active": false, "kinetic_energy": "O 88%", "motion": "stretches Se–O"}, {"frequency_cm-1": 860, "symmetry": "Bu (⊥ b)", "relative_intensity": 7, "raman_active": false, "kinetic_energy": "O 90%", "motion": "stretches Se–O"}, {"frequency_cm-1": 862, "symmetry": "Bg", "relative_intensity": null, "raman_active": true, "kinetic_energy": "O 90%", "motion": "stretches Se–O"}, {"frequency_cm-1": 866, "symmetry": "Au (∥ b)", "relative_intensity": 4, "raman_active": false, "kinetic_energy": "O 87%", "motion": "stretches Se–O"}, {"frequency_cm-1": 876, "symmetry": "Ag", "relative_intensity": null, "raman_active": true, "kinetic_energy": "O 90%", "motion": "stretches Se–O"}, {"frequency_cm-1": 888, "symmetry": "Bg", "relative_intensity": null, "raman_active": true, "kinetic_energy": "O 88%", "motion": "stretches Se–O"}, {"frequency_cm-1": 911, "symmetry": "Bg", "relative_intensity": null, "raman_active": true, "kinetic_energy": "O 82%, V 18%", "motion": "stretches V–O"}, {"frequency_cm-1": 912, "symmetry": "Ag", "relative_intensity": null, "raman_active": true, "kinetic_energy": "O 82%, V 18%", "motion": "stretches V–O"}, {"frequency_cm-1": 923, "symmetry": "Au (∥ b)", "relative_intensity": 32, "raman_active": false, "kinetic_energy": "O 81%", "motion": "stretches V–O and Se–O"}, {"frequency_cm-1": 926, "symmetry": "Bu (⊥ b)", "relative_intensity": 4, "raman_active": false, "kinetic_energy": "O 83%", "motion": "stretches Se–O and V–O"}, {"frequency_cm-1": 958, "symmetry": "Bu (⊥ b)", "relative_intensity": 4, "raman_active": false, "kinetic_energy": "O 82%, V 17%", "motion": "stretches V–O"}, {"frequency_cm-1": 960, "symmetry": "Ag", "relative_intensity": null, "raman_active": true, "kinetic_energy": "O 74%, V 25%", "motion": "stretches V–O"}, {"frequency_cm-1": 962, "symmetry": "Au (∥ b)", "relative_intensity": 11, "raman_active": false, "kinetic_energy": "O 82%, V 17%", "motion": "stretches V–O"}, {"frequency_cm-1": 964, "symmetry": "Bg", "relative_intensity": null, "raman_active": true, "kinetic_energy": "O 74%, V 25%", "motion": "stretches V–O"}]}, "structure": {"cell": {"a": 9.005, "b": 5.138, "c": 15.037, "beta": 110.46}, "sites": [["Sc", "4e", 0.1927, 0.1954, 0.1105], ["V", "4e", 0.3715, 0.6472, 0.0162], ["Se", "4e", 0.06, 0.1942, 0.3697], ["Se", "4e", 0.3939, 0.7092, 0.8045], ["O", "4e", 0.0023, 0.5219, 0.5997], ["O", "4e", 0.1072, 0.5123, 0.1645], ["O", "4e", 0.1593, 0.0801, 0.4841], ["O", "4e", 0.2959, 0.7268, 0.8839], ["O", "4e", 0.3001, 0.6107, 0.5609], ["O", "4e", 0.3193, 0.0662, 0.2475], ["O", "4e", 0.4167, 0.0972, 0.6266], ["O", "4e", 0.4403, 0.2122, 0.4597]], "relaxed_in": "r²SCAN", "starting_structure": "a measured one from the Crystallography Open Database"}, "ground_state": {"method": "r²SCAN", "program": "dft", "energy_above_hull_meV_per_atom": 0, "magnetic_order": "none"}, "notes_on_the_results": {"notes": ["The second strongest line, at 846 cm⁻¹, is 84% as strong as the strongest, so a small error could make them change places.", "The Born charges, as means over directions and each element's atoms, are 4.73 for Sc, 4.28 for V, 3.07 for Se and −1.90 for O. A line's dipole needn't follow from the mean Born charges, since their principal values run from 3.04 to 5.50 for V, from 1.73 to 4.33 for Se and from −4.78 to −0.65 for O.", "The remaining notes are on the crystal's structure and ground state.", "Another structure of this formula, a measured one (COD 4336279) in space group P2_1/c too but with its atoms arranged differently, lies 7 meV per atom above the crystal."]}, "run_times": {"this_property": ["r²SCAN DFPT Γ-point phonons, permittivity and Born charges with their ground state (48 atoms, 18 k-points, further k-points of its own for the field's response): 2.5 min on 16 vCPUs (AMD EPYC)."]}}